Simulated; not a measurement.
{"material": "amorphous Ta₇₁Si₂₂Ti₇ oxide", "family": "optical oxide films and glasses", "design": {"base": "Ta", "second": "Si", "second_percent": 22, "third": "Ti", "third_percent": 7, "fourth": null, "fourth_percent": 0}, "nominal_atomic_percent": {"O": 70.19, "Si": 6.56, "Ta": 21.16, "Ti": 2.09}, "method": "One cell of this glass, which learned potentials quenched from the melt and DFT then relaxed. One cell's values scatter about the glass's. Springs kept the hot anions from pairing. So fast a quench leaves more disorder than a real glass has, and the composition may really crystallise or unmix. VASP then calculated the cells in r²SCAN+rVV10 at one k-point, without spin. A cell counts as relaxed if no force is over 0.15 eV/Å. A learned potential proposes how the ions follow a strain or a field, and directions in which it slides are pinned. That can leave one cell's modulus a fifth too high. The moduli are Voigt's averages, an upper bound. Neighbours are counted within 1.32 times the cation's usual distance to its three nearest anions, and their means are over the cations. The mean bond length averages each kind of bond's median. The formation energy is from the elements' crystals and molecules, whose runs had their own cutoff and k-meshes, with no correction. The electrons' responses are plain r²SCAN's. The spectrum is of independent electrons on a finer mesh, with the empty bands raised by HSE06's shift. Tauc's line is fitted where α is 30,000 to 200,000 per cm, and no gap is given where it ends well below the cells' lowest transitions. The index is at 633 nm, from ε∞ in a finite field, with that spectrum's dispersion.", "check_against_measurements": {"summary": "Against measurements on dense films and bulk glasses of oxides and oxynitrides, this method's mean error, and its root-mean-square error in a change, were: density 1% low and 5% (45 cases); Young's modulus 18% low and 21% (29 cases); index 1% high and 3% (34 cases); dielectric constant κ 3% low and 37% (76 cases); Tauc gap 13% low and 23% (31 cases, and 1 with no value). Over amorphous materials of all sorts, they were 1% high and 2% for 50 bond lengths, and 1% high and 13% for 53 coordination numbers. No formation energy or thermal conductivity was compared.", "properties": {"density": {"bar": "met", "least_change_taken_as_resolved": "12%"}, "Young's modulus": {"bar": "missed, with an error in a change of 21% (23% among films), against a bar of 11% and 64% for predicting no change", "least_change_taken_as_resolved": "26%"}, "refractive index": {"bar": "missed, with an error in a change of 4.1% among films, against a bar of 3.5% and 19% for predicting no change", "least_change_taken_as_resolved": "7%"}, "dielectric constant κ": {"bar": "missed, with an error in a change of 37% (45% among films), against a bar of 15% and 90% for predicting no change", "least_change_taken_as_resolved": "57%"}, "Tauc gap": {"bar": "missed, with an error in a change of 23%, against a bar of 9% and 39% for predicting no change", "least_change_taken_as_resolved": "26%"}, "mean bond length": {"bar": "missed, with an error in a change of 2.7% among films, against a bar of 2% and 22% for predicting no change", "least_change_taken_as_resolved": "4%"}, "mean coordination number": {"bar": "missed, with an error in a change of 13% (15% among films), against a bar of 10% and 69% for predicting no change", "least_change_taken_as_resolved": "17%"}}}, "atoms_in_the_cell": {"O": 71, "Si": 6, "Ta": 22, "Ti": 2}, "density_g_per_cm3": 6.423, "youngs_modulus_gpa": 84.654, "mean_coordination": 5.1, "mean_bond_length_angstrom": 1.879, "formation_energy_ev_per_atom": -3.04, "bulk_modulus_gpa": 62.869, "shear_modulus_gpa": 33.183, "failures": [], "structure_from_the_learned_potential": {"cubic_cell_side_angstrom": 11.19, "positions_angstrom": {"O": [[1.186, 6.54, 0.679], [7.291, 0.731, 4.628], [4.195, 0.878, 7.073], [6.383, 4.935, 7.986], [9.436, 7.809, 10.247], [10.447, 9.23, 3.01], [10.421, 1.308, 8.764], [8.903, 10.134, 0.838], [8.829, 2.517, 5.514], [1.544, 10.892, 4.593], [1.449, 5.022, 9.896], [0.096, 5.438, 6.081], [6.4, 9.497, 6.196], [4.954, 7.169, 7.183], [4.22, 6.072, 9.545], [8.189, 3.045, 8.736], [2.566, 5.657, 7.411], [10.929, 6.642, 8.458], [3.376, 2.338, 0.353], [9.929, 10.106, 5.397], [6.049, 3.647, 10.217], [0.663, 6.676, 3.407], [10.291, 4.991, 11.162], [3.457, 4.66, 3.351], [7.464, 7.524, 0.584], [2.279, 10.335, 9.997], [2.164, 10.19, 7.219], [10.953, 9.511, 8.086], [7.837, 9.26, 3.829], [7.355, 2.955, 3.073], [8.003, 5.446, 9.856], [4.604, 9.627, 8.533], [0.535, 3.38, 7.809], [2.396, 2.121, 2.862], [4.802, 1.982, 4.237], [9.5, 1.353, 2.58], [0.543, 1.006, 6.581], [9.888, 6.956, 1.663], [1.975, 8.774, 2.552], [6.132, 1.172, 1.274], [5.597, 10.607, 3.0], [4.062, 9.576, 4.816], [1.803, 7.71, 9.538], [3.376, 10.877, 1.248], [5.045, 8.25, 2.666], [3.155, 7.05, 4.577], [9.117, 1.52, 11.024], [1.256, 3.954, 1.211], [9.484, 7.544, 4.825], [6.151, 9.792, 0.196], [7.012, 8.392, 9.063], [3.452, 5.317, 0.746], [0.241, 8.938, 0.156], [0.599, 0.676, 0.618], [4.191, 0.813, 9.954], [1.883, 1.374, 8.94], [0.018, 2.552, 4.229], [8.088, 0.665, 7.264], [9.623, 4.667, 3.611], [5.249, 3.454, 1.578], [4.693, 4.721, 5.793], [2.621, 2.599, 5.626], [4.112, 3.483, 7.904], [3.804, 8.224, 0.277], [5.906, 7.257, 4.795], [8.611, 10.443, 9.497], [0.986, 8.572, 5.559], [6.355, 2.466, 6.375], [6.07, 5.299, 3.208], [6.699, 1.153, 9.849], [7.719, 4.766, 1.267]], "Si": [[0.58, 1.777, 8.062], [0.665, 5.035, 0.165], [9.382, 9.101, 4.239], [6.573, 4.171, 2.212], [7.615, 1.533, 6.036], [7.207, 4.223, 9.187]], "Ta": [[5.433, 1.986, 10.908], [11.159, 8.258, 9.474], [9.384, 2.783, 3.771], [4.752, 9.519, 1.348], [8.538, 1.13, 9.12], [6.109, 1.255, 3.222], [2.456, 8.777, 4.355], [8.671, 6.103, 0.304], [4.627, 5.854, 4.329], [0.402, 10.212, 6.399], [0.892, 5.216, 7.933], [7.877, 9.113, 10.69], [3.111, 3.74, 1.738], [1.622, 1.61, 4.439], [2.96, 6.752, 10.744], [10.568, 6.068, 4.507], [5.993, 9.063, 4.388], [3.342, 10.972, 8.436], [0.212, 8.053, 1.812], [4.453, 2.557, 6.335], [2.338, 0.613, 11.139], [4.575, 5.434, 7.805]], "Ti": [[5.877, 8.642, 7.73], [9.883, 0.473, 0.965]]}}, "structure_relaxed_by_dft": {"cubic_cell_side_angstrom": 11.163, "positions_angstrom": {"O": [[1.2, 6.527, 0.704], [7.208, 0.723, 4.584], [4.183, 0.838, 7.066], [6.395, 4.889, 7.984], [9.399, 7.762, 10.27], [10.428, 9.238, 2.979], [10.414, 1.26, 8.731], [8.834, 10.099, 0.86], [8.839, 2.448, 5.492], [1.545, 10.86, 4.578], [1.485, 5.032, 9.887], [0.093, 5.474, 6.079], [6.406, 9.501, 6.179], [5.02, 7.105, 7.101], [4.26, 6.102, 9.508], [8.207, 2.998, 8.713], [2.58, 5.643, 7.409], [10.872, 6.623, 8.481], [3.403, 2.352, 0.3], [9.869, 10.128, 5.352], [6.1, 3.602, 10.237], [0.678, 6.68, 3.412], [10.287, 4.961, 0.006], [3.454, 4.731, 3.328], [7.423, 7.494, 0.618], [2.207, 10.308, 9.947], [2.143, 10.141, 7.162], [10.903, 9.497, 8.041], [7.797, 9.302, 3.755], [7.375, 2.95, 3.092], [8.028, 5.417, 9.836], [4.554, 9.489, 8.496], [0.507, 3.394, 7.822], [2.447, 2.125, 2.87], [4.79, 2.014, 4.274], [9.478, 1.318, 2.576], [0.571, 1.036, 6.541], [9.874, 6.936, 1.693], [1.994, 8.771, 2.559], [6.164, 1.155, 1.207], [5.513, 10.64, 2.96], [4.047, 9.618, 4.859], [1.769, 7.697, 9.513], [3.31, 10.894, 1.216], [4.969, 8.275, 2.682], [3.152, 7.076, 4.643], [9.033, 1.505, 10.997], [1.28, 3.925, 1.225], [9.426, 7.561, 4.785], [6.089, 9.764, 0.18], [7.013, 8.375, 9.036], [3.478, 5.283, 0.716], [0.226, 8.933, 0.163], [0.553, 0.697, 0.573], [4.171, 0.731, 9.916], [1.893, 1.39, 8.918], [0.055, 2.555, 4.197], [8.089, 0.595, 7.216], [9.606, 4.656, 3.616], [5.248, 3.382, 1.723], [4.687, 4.687, 5.797], [2.62, 2.626, 5.644], [4.129, 3.451, 7.94], [3.748, 8.21, 0.282], [5.896, 7.309, 4.749], [8.662, 10.373, 9.503], [0.93, 8.557, 5.534], [6.363, 2.435, 6.395], [6.093, 5.291, 3.282], [6.652, 1.084, 9.7], [7.687, 4.764, 1.275]], "Si": [[0.586, 1.787, 8.037], [0.693, 5.015, 0.18], [9.334, 9.113, 4.187], [6.581, 4.176, 2.265], [7.6, 1.486, 6.001], [7.236, 4.183, 9.178]], "Ta": [[5.433, 1.923, 10.818], [11.104, 8.263, 9.462], [9.383, 2.766, 3.753], [4.67, 9.526, 1.339], [8.528, 1.068, 9.074], [6.055, 1.314, 3.172], [2.445, 8.802, 4.377], [8.676, 6.093, 0.316], [4.622, 5.879, 4.36], [0.358, 10.203, 6.366], [0.881, 5.231, 7.901], [7.816, 9.07, 10.697], [3.142, 3.724, 1.752], [1.644, 1.611, 4.451], [2.954, 6.72, 10.693], [10.527, 6.084, 4.491], [5.956, 9.124, 4.359], [3.327, 10.869, 8.402], [0.242, 8.038, 1.819], [4.455, 2.53, 6.346], [2.292, 0.661, 11.052], [4.586, 5.395, 7.785]], "Ti": [[5.889, 8.596, 7.682], [9.827, 0.46, 0.951]]}}, "run_times": ["melt and quench on the learned potential PET-MAD-S 1.6 (with VASP's single points, to correct its pressure), 6 runs (97 to 104 atoms): 6,142 to 9,546 s each on 4 vCPUs (AMD EPYC).", "r²SCAN+rVV10 relaxation in VASP, 6 runs (97 to 104 atoms): 328 to 1,654 s each on 16 vCPUs (AMD EPYC, Intel Xeon).", "r²SCAN response to a field in VASP, 4 runs (97 to 104 atoms): 1,615 to 2,633 s each on 16 vCPUs (AMD EPYC, Intel Xeon).", "r²SCAN+rVV10 force constants in VASP, 4 runs (97 to 104 atoms): 680 to 1,069 s each on 16 vCPUs (AMD EPYC, Intel Xeon).", "r²SCAN+rVV10 elastic constants in VASP, 6 runs (97 to 104 atoms): 1,172 to 2,045 s each on 16 vCPUs (AMD EPYC).", "HSE06 levels in VASP, 4 runs (97 to 104 atoms): 212 to 296 s each on 16 vCPUs (AMD EPYC, Intel Xeon).", "r²SCAN optical spectrum in VASP, 4 runs (97 to 104 atoms): 546 to 1,455 s each on 16 vCPUs (AMD EPYC, Intel Xeon)."]}